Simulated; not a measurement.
{"formula": "Rb3Co(CN)6", "space_group": "P2_1/c", "property": "Seebeck coefficient against doping and temperature", "of": {"carriers": "electrons"}, "method": {"name": "Boltzmann equation at a constant relaxation time, on r²SCAN's bands with spin–orbit coupling", "program": "The DFT code and BoltzTraP2 26.3.1", "known_error": "In our only tests with gaps over 1 eV in r²SCAN, on three oxides and TiCoSb, whose gaps reach 2.2 eV, it fell short of all 14 measured coefficients, typically by a third. Our checks add no k-points between the lines that a note describes, so a value can occasionally be off by several times what they show, above all where many bands cross near an edge, as in a supercell."}, "notes": ["Each mass is that of one parabolic band with as many electrons and the same conductivity or Seebeck coefficient.", "The values without an axis are for grains of all orientations side by side. In so low a symmetry the axes are the conductivity's principal ones, which are found anew at each doping and temperature.", "While one sign of carrier conducts, the coefficient depends on how the relaxation time changes with energy, and not on its length. The second set of values has scattering in proportion to the density of states, which in doped crystals missed measurements by more, nearly always falling short, and sometimes had the wrong sign.", "The highest power factor is sought among the dopings of 10¹⁷ to 10²¹ per cm³ that give the coefficient the carriers' own sign, and leave the Fermi level within 0.5 eV of the gap.", "Doping only moves the Fermi level in the static crystal's bands, which is crude at 10²¹ per cm³. Phonon drag and polarons are left out, and whether the crystal can be so doped or so heated isn't calculated.", "The remaining notes are on the crystal's structure and ground state.", "The gap in r²SCAN is typically 20 to 30% too narrow, by our tests.", "r²SCAN puts the magnetic metals Cr, Fe and Co too low in energy beside many of their compounds, so this crystal's energy above the hull may be too high."], "caution": "Some of these results are doubtful; see the notes after them.", "values": {"net_doping_per_cm3": [1e+18, 1e+19, 1e+20, 1e+21], "seebeck_coefficient_microvolt_per_K": {"300 K": [-768, -570, -371, -169], "600 K": [-796, -598, -399, -196], "900 K": [-805, -606, -407, -203]}, "seebeck_coefficient_with_scattering_by_density_of_states_microvolt_per_K": {"300 K": [-756, -558, -359, -157], "600 K": [-789, -591, -392, -189], "900 K": [-802, -604, -405, -201]}, "seebeck_coefficient_by_axis_microvolt_per_K": {"best conducting": {"300 K": [-761, -562, -364, -161], "600 K": [-795, -596, -398, -196], "900 K": [-806, -607, -408, -205]}, "second": {"300 K": [null, null, null, null], "600 K": [null, null, null, null], "900 K": [null, null, null, null]}, "third": {"300 K": [-781, -583, -384, -182], "600 K": [-800, -602, -403, -198], "900 K": [-803, -605, -406, -201]}}, "conductivity_over_relaxation_time_1e18_per_ohm_m_s": {"300 K": [0.00067, 0.0067, 0.066, 0.57], "600 K": [0.00033, 0.0033, 0.033, 0.3], "900 K": [0.00022, 0.0022, 0.022, 0.2]}, "conductivity_over_relaxation_time_by_axis_1e18_per_ohm_m_s": {"best conducting": {"300 K": [0.00098, 0.0097, 0.096, 0.82], "600 K": [0.00046, 0.0046, 0.046, 0.41], "900 K": [0.00031, 0.0031, 0.03, 0.28]}, "second": {"300 K": [null, null, null, null], "600 K": [null, null, null, null], "900 K": [null, null, null, null]}, "third": {"300 K": [0.0005, 0.005, 0.049, 0.44], "600 K": [0.00027, 0.0027, 0.026, 0.24], "900 K": [0.00018, 0.0018, 0.017, 0.16]}}, "fermi_level_above_the_conduction_band_bottom_eV": {"300 K": [-0.2, -0.14, -0.08, -0.02], "600 K": [-0.44, -0.32, -0.2, -0.07], "900 K": [-0.68, -0.5, -0.32, -0.13]}, "conductivity_mass_in_electron_masses": {"300 K": [42, 42, 43, 49], "600 K": [85, 85, 86, 95], "900 K": [130, 130, 130, 140]}, "seebeck_mass_in_electron_masses": {"300 K": [8.4, 8.4, 8.3, 7.3], "600 K": [5.2, 5.2, 5.2, 4.6], "900 K": [3.7, 3.7, 3.7, 3.3]}, "highest_power_factor_over_relaxation_time_1e10_W_per_m_K2_s": {"300 K": 1.7, "600 K": 1.1, "900 K": 0.82}, "doping_at_that_power_factor_per_cm3": {"300 K": 7e+20, "600 K": 9e+20, "900 K": 1e+21}, "seebeck_coefficient_at_that_power_factor_microvolt_per_K": {"300 K": -200, "600 K": -203, "900 K": -207}, "gap_of_these_bands_eV": 4.81}, "structure": {"cell": {"a": 7.242, "b": 10.615, "c": 8.688, "beta": 108.04}, "sites": [["Rb", "2a", 0, 0, 0], ["Rb", "4e", 0.4986, 0.2281, 0.1269], ["Co", "2c", 0, 0, 0.5], ["C", "4e", 0.1163, 0.6592, 0.0228], ["C", "4e", 0.1738, 0.0556, 0.3925], ["C", "4e", 0.181, 0.0463, 0.6983], ["N", "4e", 0.1952, 0.7439, 0.5406], ["N", "4e", 0.2811, 0.0895, 0.3254], ["N", "4e", 0.2936, 0.0731, 0.8219]], "relaxed_in": "r²SCAN", "starting_structure": "a calculated one from the Materials Cloud three-dimensional crystals database, as copied in the data set Massive Atomic Diversity"}, "ground_state": {"method": "r²SCAN", "program": "dft", "energy_above_hull_meV_per_atom": 38, "magnetic_order": "none"}, "notes_on_the_results": {"notes": ["The electrons are so heavy that they may hop rather than move in bands, which the calculation assumes.", "The bands have a gap of 4.81 eV, against a gap of 4.84 eV without spin–orbit coupling.", "Within 0.3 eV of their bottom, the conduction bands have minima at the zone-boundary point k = (0.5, 0, −0.5) (one valley), at the zone-boundary point k = (0.5, 0.5, −0.5) (one valley, 0.01 eV higher), at Γ (one valley, 0.06 eV higher) and at the zone-boundary point k = (0.5, 0, 0) (one valley, 0.07 eV higher). Here k is in the reciprocal axes of the conventional cell. Valleys with a barrier of under 15 meV between them count as one. Where two bands cross, the interpolation can make the crossing look like a valley.", "The sums count the calculated bands' states within 1.2 eV of the band edges, with BoltzTraP2's limit on the Fermi function's argument (fd._FD_XMAX) set to 60. For the second set, our script finds the mean squared velocity at each energy in bins of 0.005 meV, on up to eight randomly shifted k-meshes.", "BoltzTraP2 interpolated the bands from 77 k-points that symmetry leaves distinct, and misses further points near the edges by about 1 meV. The crystal's lattice planes lie up to 10.6 Å apart, so each k-point near a band edge was put on a line of 12 across the zone, at right angles to those planes. As a check, the sums were repeated with lines of half as many, and with a Fourier series that is smoother from one line to the next, each time with other random shifts. That changes the given tables of Seebeck coefficients and conductivities by 4% or less, with a coefficient's size taken as at least 86 μV/K and at most 500. Any that it changes by over 5%, or doesn't give, is null, as is an axis's coefficient wherever its conductivity is. So is any mass or power factor that rests on one, or itself changes by over 10%, or whose best doping isn't settled."]}, "run_times": {"this_property": ["r²SCAN+SOC single point with band energies, 2 runs (32 atoms, 20 k-points): 37 s (bands at 22 k-points) and 45 s (bands at 32 k-points) on 16 vCPUs (Intel Xeon).", "r²SCAN+SOC single point with band energies (32 atoms, 20 k-points, bands at 61 k-points): 2.2 min on 16 vCPUs (Intel Xeon).", "BoltzTraP2, band interpolation and Boltzmann transport, 3 runs (32 atoms, 18 bands): from 16 s to 19 s (both of those: 77 irreducible k-points) on 4 vCPUs (AMD EPYC), summing to 54 s.", "BoltzTraP2, band interpolation and search for valleys (32 atoms, 18 bands, 22 irreducible k-points): 2 s on 4 vCPUs (AMD EPYC).", "Together these used 61 vCPU-minutes."]}}